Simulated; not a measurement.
{"formula": "ZnSc2O4", "space_group": "Fd-3m", "property": "large polarons", "method": {"name": "r²SCAN, by Fröhlich's model and Feynman's solution of it, from the band masses, the Born charges and the vibrations at Γ", "program": "dft", "known_error": "In our tests on six simple semiconductors and halides, the electrons' coupling lay within 20% of the value that follows from measurements in five (listed by Devreese, arXiv:cond-mat/0004497) and was half of it in CuCl (whose measured phonon we took from memory), and holes, edges of d or f bands and compounds of Pb, Bi or Po weren't tested."}, "notes": ["Masses are in electron masses, at the polar phonons' energy from each band edge, and α is the Fröhlich coupling. The model leaves out short-range forces, which can trap a carrier whatever its α.", "The remaining notes are on the crystal's structure and ground state.", "The gap in r²SCAN is typically 20 to 30% too narrow, by our tests."], "caution": "Some of these results are doubtful; see the notes after them.", "values": {"electron_frohlich_coupling": 1.63, "electron_polaron_binding_meV": 131, "electron_polaron_mass_m_e": 0.66, "hole_frohlich_coupling": 3.2, "hole_polaron_binding_meV": 264, "hole_polaron_mass_m_e": 4.5, "mean_longitudinal_polar_phonon_meV": 79}, "structure": {"origin_choice": 2, "cell": {"a": 8.727}, "sites": [["Zn", "8a", 0.125, 0.125, 0.125], ["Sc", "16d", 0.5, 0.5, 0.5], ["O", "32e", 0.2587, 0.2587, 0.2587]], "relaxed_in": "r²SCAN", "starting_structure": "a calculated one from the Open Quantum Materials Database"}, "ground_state": {"method": "r²SCAN", "program": "dft", "energy_above_hull_meV_per_atom": 41, "magnetic_order": "none"}, "notes_on_the_results": {"notes": ["ε∞ is 4.15 and ε₀ is 15.5, and 1/ε∞ − 1/ε₀, as a mean over directions, is 0.177. The longitudinal polar modes that screen most lie between 57 and 84 meV.", "Electrons, at Γ: the conductivity mass is 0.49, and α uses ⟨√m⟩² = 0.49. Summed over the polar modes, α is 1.63, and with a mean phonon of 79 meV the length √(ħ/2mω) is 10.0 Å. The polaron is bound by 131 meV, and its mass is 0.66.", "Holes, at Γ: the conductivity mass is 2.1, and α uses ⟨√m⟩² = 1.9, over 3 bands. Summed over the polar modes, α is 3.20, and with a mean phonon of 79 meV the length √(ħ/2mω) is 5.1 Å. The polaron is bound by 264 meV, and its mass is 4.5. The bands' mixing, which is left out, would make the polaron heavier. By direction and band, the masses run from about 0.41 to 5.6 or more, so one mass stands for them only roughly. So heavy a carrier, with so short a length, may really be a small polaron, which this model doesn't describe."]}, "run_times": {"this_property": ["r²SCAN DFPT Γ-point phonons, permittivity and Born charges with their ground state (14 atoms, 4×4×4 k-mesh, further k-points of its own for the field's response): 87 s on 4 vCPUs (Intel Xeon Platinum 8375C).", "r²SCAN single point with band energies (14 atoms, 4×4×4 k-mesh, bands at 49 k-points): 6 s on 4 vCPUs (AMD EPYC).", "Together these used 6.2 vCPU-minutes."]}}